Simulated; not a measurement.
{"formula": "CaRuGe", "space_group": "P4/nmm", "property": "relaxed structure and formation energy", "method": {"name": "r²SCAN", "program": "dft", "known_error": "On alloys and other crystals with few anions or none in our tests, it missed measured formation enthalpies by 0.05 eV per atom and volumes by 1.5% on average. Its competing phases and elements may have used any of our builds. Put on one zero, their energies agreed within 0.13 meV per atom in nine of ten, but about one magnetic run in fifty ended in another state."}, "notes": ["A learned potential took the relaxation's first steps, and DFT finished it. No distortion of lower symmetry was looked for, except any that an order of spins or orbitals brings, so the crystal may be unstable against one.", "The hull is built from a list of measured and predicted phases of these elements, in the same method. Most of those were relaxed by a learned potential and then loosely by DFT, which in a few left the potential's cell as it was.", "In our tests the cohesive energies of 22 transition metals missed by 0.4 eV per atom on average, and a compound carries its elements' errors in proportion.", "The states at the Fermi level are averaged over about 0.1 eV.", "The formation energy is relative to fcc Ca, hcp Ru and diamond Ge.", "Our list of phases has no other structure of this formula, so none was compared."], "values": {"formation_energy_eV_per_atom": -0.6, "energy_above_hull_meV_per_atom": 0, "cohesive_energy_eV_per_atom": 4.69, "band_gap_eV": 0.0, "states_at_fermi_level_per_eV_per_atom": 0.33, "unenhanced_sommerfeld_coefficient_mJ_per_K2_per_mol_of_atoms": 0.78, "density_g_per_cm3": 5.74, "volume_Å3_per_atom": 20.61, "magnetic_order": "none", "dimensions_of_bonding": 3, "is_polar": false, "nearest_neighbours_Å": {"Ru–Ge": 2.48, "Ca–Ru": 3.0}, "neighbours": {"Ca": "4 Ru at 3.00 Å and 6 Ge (4 at 3.17, 1 at 3.30 and 1 at 3.33 Å)", "Ru": "4 Ge at 2.48 Å, 4 Ca at 3.00 Å and 4 Ru at 3.05 Å", "Ge": "4 Ru at 2.48 Å and 6 Ca (4 at 3.17, 1 at 3.30 and 1 at 3.33 Å)"}, "shortest_distances_of_other_pairs_Å": {"Ge–Ge": 3.91, "Ca–Ca": 3.93}, "lowest_mixture_of_other_formulas": [{"formula": "Ca3Ru4Ge4", "space_group": "I-43m", "share_of_atoms": 0.733, "formation_energy_eV_per_atom": -0.558, "structure_is_from": "Alexandria"}, {"formula": "Ca2Ge", "space_group": "Pnma", "share_of_atoms": 0.2, "formation_energy_eV_per_atom": -0.723, "structure_is_from": "the Materials Project"}, {"formula": "Ru", "share_of_atoms": 0.067}], "energy_above_that_mixture_meV_per_atom": -46}, "structure": {"origin_choice": 2, "cell": {"a": 4.318, "c": 6.632}, "sites": [["Ca", "2c", 0.25, 0.25, 0.3138], ["Ru", "2a", 0.75, 0.25, 0], ["Ge", "2c", 0.25, 0.25, 0.8155]], "relaxed_in": "r²SCAN", "before_relaxation": {"source": "a calculated one from the Open Quantum Materials Database", "space_group": "P4/nmm", "origin_choice": 2, "cell": {"a": 4.339, "c": 6.683}, "sites": [["Ca", "2c", 0.25, 0.25, 0.3152], ["Ru", "2a", 0.75, 0.25, 0], ["Ge", "2c", 0.25, 0.25, 0.8124]]}}, "notes_on_the_results": {"notes": ["The relaxed crystal is itself among the listed phases, one from OQMD.", "No lower state came from starting with parallel spins."]}, "run_times": {"relaxation_and_ground_state": ["The learned potential PET-MAD, first guess at the structure, which DFT may not use (6 atoms): 11 s on 4 vCPUs (Intel Xeon).", "r²SCAN single point, 5 runs (6 atoms): from 3 s (256 k-points, light settings) to 9 s (256 k-points, spin-polarised, light settings) on 4 vCPUs, summing to 31 s.", "r²SCAN relaxation (6 atoms, 294 k-points, 5 steps): 12 s on 4 vCPUs (AMD EPYC).", "r²SCAN single point with band energies (6 atoms, 384 k-points, bands at 179 k-points): 8 s on 4 vCPUs (Intel Xeon 6975P-C).", "Together these used 4.1 vCPU-minutes."]}}